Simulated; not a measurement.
{"formula": "CsK2Sc(PO4)2", "space_group": "P-3m1", "property": "surface energy and band edges", "of": {"face": "(0 1 -1 1)", "termination": "half a plane of CsO2, with K at 0.28 Å beneath it as cut"}, "method": {"name": "r²SCAN on a slab", "program": "dft"}, "notes": ["The cut leaves half of one plane on each side, and a face that ends in a whole plane can have very different values.", "The cut breaks 11.8 Cs–O (3.23 to 3.25 Å), 7.9 K–O (2.85 Å) and 3.9 Sc–O (2.10 Å) bonds per nm², for the two new faces together.", "The slab is bare and stoichiometric. A learned potential (PET-OMat) chose its cut and starting positions, from which r²SCAN relaxed it, with its middle held.", "The remaining notes are on the crystal's structure and ground state.", "The gap in r²SCAN is typically 20 to 30% too narrow, by our tests."], "caution": "Some of these results are doubtful; see the notes after them.", "values": {"surface_energy_J_per_m2": null, "ionisation_energy_eV": null, "electron_affinity_eV": null}, "structure": {"cell": {"a": 5.507, "c": 7.863}, "sites": [["Cs", "1a", 0, 0, 0], ["K", "2d", "1/3", "2/3", 0.2563], ["Sc", "1b", 0, 0, 0.5], ["P", "2d", "1/3", "2/3", 0.7201], ["O", "2d", "1/3", "2/3", 0.9125], ["O", "6i", 0.1807, 0.8193, 0.6519]], "relaxed_in": "r²SCAN", "starting_structure": "a measured one from the Crystallography Open Database", "slab": {"atoms": 140, "thickness_A": 20.4, "surface_cell": {"a": 9.6, "b": 11.01, "gamma": 73.3}}}, "ground_state": {"method": "r²SCAN", "program": "dft", "energy_above_hull_meV_per_atom": 0, "magnetic_order": "none"}, "notes_on_the_results": {"notes": ["More than 3.5 Å below the face, neighbouring atoms move 0.5 Å against each other as the slab relaxes, so it may no longer be a piece of this crystal. So its figures are unreliable, and none is given as a value."], "on_the_method": {"known_error": "None applies, since it gives no value."}}, "run_times": {"this_property": ["The learned potential PET-OMat, first guess at the structure, which DFT may not use (14 atoms): 13 s on 4 vCPUs (AMD EPYC).", "The learned potential PET-OMat, screening and relaxations of candidate slabs, 3 runs (at most 128 atoms): from 5.4 min (1 face) to 19 min (12 faces) on 16 vCPUs (AMD EPYC), summing to 31 min.", "r²SCAN relaxation in a fixed cell, 8 runs (cell with vacuum): from 28 s (42 atoms, 9 k-points, 6 steps) to 1.9 min (140 atoms, 4 k-points, 8 steps) on 16 vCPUs (AMD EPYC), summing to 8.1 min.", "r²SCAN single point, 11 runs: from 12 s (28 atoms, 48 k-points) to 71 s (140 atoms, 6 k-points, cell with vacuum) on 16 vCPUs (AMD EPYC), summing to 5.8 min.", "r²SCAN single point, 3 runs: from 17 s (14 atoms, 72 k-points) to 25 s (28 atoms, 36 k-points) on 4 vCPUs (AMD EPYC), summing to 64 s.", "r²SCAN single point with band energies, 4 runs (cell with vacuum): from 51 s (70 atoms, 12 k-points, bands at 22 k-points) to 2.6 min (140 atoms, 6 k-points, bands at 14 k-points) on 16 vCPUs (AMD EPYC), summing to 6.8 min.", "r²SCAN single point with band energies (14 atoms, 36 k-points, bands at 1 k-point): 6 s on 4 vCPUs (AMD EPYC).", "HSE06 single point with band energies (14 atoms, 36 k-points, bands at 1 k-point): 12 s on 16 vCPUs (AMD EPYC).", "HSE06 single point, 3 runs (cell with vacuum): from 36 s (42 atoms, 6 k-points) to 2.8 min (84 atoms, 4 k-points) on 16 vCPUs (AMD EPYC), summing to 4.9 min.", "Together these used 15 vCPU-hours.", "These runs were for 4 cuts of its faces together."]}}